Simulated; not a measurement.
{"formula": "Sr2BiGaO5", "space_group": "Cmc2_1", "property": "Bader charges", "method": {"name": "r²SCAN, with Bader's analysis of the density", "program": "our DFT code", "known_error": "In our tests on over 100 crystals, our DFT code's and VASP's mean charges of an element differed by 0.01 e in the median, and by about 0.3 e at most, in perchlorates, where our DFT code's match a calculation with all the electrons."}, "notes": ["Sites are numbered by element in the order of the structure's list, and are given only where an element's atoms differ by 0.05 e or more.", "A Bader charge is not an oxidation state: in a salt it's usually smaller, and in an alloy it also counts how the atoms share the space.", "Our own script averages the atoms' charges, and gives any maximum of the density on a bond between two like atoms of a non-metal or metalloid to those atoms.", "The values leave out spin–orbit coupling.", "The remaining notes are on the crystal's structure and ground state.", "With spin–orbit coupling a gap in r²SCAN is usually too narrow, so it needn't be nearer the real one than the gap without."], "values": {"mean_charges_e": {"Sr": 1.6, "Bi": 1.78, "Ga": 1.84, "O": -1.36}, "charges_of_unlike_sites_e": {"O1": -1.36, "O2": -1.31, "O3": -1.35, "O4": -1.39, "O5": -1.41}, "mean_basin_volumes_Å3": {"Sr": 16.4, "Bi": 19.2, "Ga": 9.1, "O": 15.2}}, "structure": {"cell": {"a": 3.373, "b": 16.669, "c": 9.763}, "sites": [["Sr", "4a", 0, 0.0988, 0], ["Sr", "4a", 0, 0.1102, 0.3818], ["Bi", "4a", 0, 0.2252, 0.6716], ["Ga", "4a", 0, 0.4487, 0.2302], ["O", "4a", 0, 0.0391, 0.6419], ["O", "4a", 0, 0.293, 0.0156], ["O", "4a", 0, 0.3473, 0.3149], ["O", "4a", 0, 0.356, 0.6802], ["O", "4a", 0, 0.4957, 0.8923]], "relaxed_in": "r²SCAN", "starting_structure": "a calculated one from the Alexandria database"}, "ground_state": {"method": "r²SCAN", "program": "our DFT code", "energy_above_hull_meV_per_atom": 105, "magnetic_order": "none"}, "notes_on_the_results": {"notes": ["The remaining notes are on the crystal's structure and ground state.", "Without spin–orbit coupling, a wide gap in r²SCAN of an oxide of Bi is typically within about 10% of the measured edge of absorption."]}, "run_times": {"this_property": ["Our DFT code, r²SCAN single point with Bader charges (18 atoms, 160 k-points): 40 s on 4 vCPUs (AMD EPYC)."]}}